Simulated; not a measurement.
{"formula": "NaB3O5", "space_group": "P2_1/c", "property": "relaxed structure and ground state", "method": {"name": "PBE", "program": "VASP 6.6.1", "in_general": "The crystal is relaxed with density functional theory in VASP, a plane-wave PAW code, using PBE, a GGA functional, with spin. DFT starts from a learned potential's guess (PET-MAD or PET-OMat) where that lies near the starting structure, and from the starting structure too where the guess goes far. A few collinear magnetic orders are tried wherever a moment survives, and the relaxation keeps the starting symmetry unless such an order lowers it. All this is at 0 K, for perfectly ordered crystals, without zero-point energy, spin–orbit coupling, a Hubbard U or long-range dispersion forces. VASP gives the energies, forces and stresses, and our own optimiser moves the atoms and the cell, with the stress corrected for the finite cutoff."}, "structure": {"cell": {"a": 9.224, "b": 11.126, "c": 12.223, "beta": 91.1}, "sites": [["Na", "4e", 0.0592, 0.164, 0.2152], ["Na", "4e", 0.3891, 0.0899, 0.0792], ["Na", "4e", 0.4036, 0.6326, 0.0644], ["B", "4e", 0.0106, 0.2227, 0.92], ["B", "4e", 0.147, 0.6052, 0.4639], ["B", "4e", 0.2036, 0.621, 0.6638], ["B", "4e", 0.2456, 0.1574, 0.4637], ["B", "4e", 0.273, 0.1156, 0.6752], ["B", "4e", 0.2837, 0.5403, 0.8461], ["B", "4e", 0.3204, 0.5432, 0.3124], ["B", "4e", 0.3521, 0.1687, 0.8593], ["B", "4e", 0.3585, 0.7406, 0.7888], ["O", "4e", 0.0235, 0.6781, 0.4764], ["O", "4e", 0.0619, 0.6807, 0.6714], ["O", "4e", 0.1122, 0.1903, 0.4044], ["O", "4e", 0.1765, 0.5758, 0.3583], ["O", "4e", 0.2183, 0.521, 0.7456], ["O", "4e", 0.2235, 0.1627, 0.5803], ["O", "4e", 0.2261, 0.5692, 0.5541], ["O", "4e", 0.2974, 0.5034, 0.1973], ["O", "4e", 0.3007, 0.0385, 0.4302], ["O", "4e", 0.2956, 0.2019, 0.7578], ["O", "4e", 0.3162, 0.7146, 0.684], ["O", "4e", 0.3467, 0.6536, 0.8703], ["O", "4e", 0.3648, 0.249, 0.442], ["O", "4e", 0.3923, 0.0515, 0.8792], ["O", "4e", 0.4157, 0.6495, 0.3167]], "relaxed_in": "PBE", "starting_structure": "a measured one from the Crystallography Open Database", "before_relaxation": {"space_group": "P2_1/c", "cell": {"a": 8.99, "b": 11.033, "c": 12.107, "beta": 90.5}, "sites": [["Na", "4e", 0.0594, 0.161, 0.2141], ["Na", "4e", 0.3858, 0.0949, 0.0805], ["Na", "4e", 0.3992, 0.63, 0.0638], ["B", "4e", 0.0154, 0.2197, 0.9165], ["B", "4e", 0.1452, 0.6018, 0.4649], ["B", "4e", 0.2049, 0.6195, 0.6643], ["B", "4e", 0.2488, 0.1577, 0.4641], ["B", "4e", 0.2773, 0.1189, 0.6741], ["B", "4e", 0.286, 0.5403, 0.8471], ["B", "4e", 0.3214, 0.5399, 0.3115], ["B", "4e", 0.3603, 0.1726, 0.8572], ["B", "4e", 0.3601, 0.7412, 0.7882], ["O", "4e", 0.0177, 0.6729, 0.4795], ["O", "4e", 0.0598, 0.6797, 0.6742], ["O", "4e", 0.1157, 0.1913, 0.4008], ["O", "4e", 0.1735, 0.5718, 0.3593], ["O", "4e", 0.221, 0.5198, 0.7472], ["O", "4e", 0.2231, 0.1664, 0.5803], ["O", "4e", 0.2273, 0.5677, 0.5546], ["O", "4e", 0.2973, 0.5009, 0.1969], ["O", "4e", 0.3031, 0.0365, 0.4326], ["O", "4e", 0.3084, 0.2056, 0.7545], ["O", "4e", 0.3193, 0.7147, 0.6837], ["O", "4e", 0.3477, 0.6555, 0.8709], ["O", "4e", 0.3723, 0.2457, 0.4408], ["O", "4e", 0.3953, 0.0541, 0.8796], ["O", "4e", 0.4169, 0.6472, 0.3163]]}}, "values": {"volume_Å3_per_atom": 11.61, "density_g_per_cm3": 2.15, "formation_energy_eV_per_atom": -2.388, "band_gap_eV": 5.26, "least_direct_gap_eV": 5.26, "magnetic_order": "none"}, "measured": ["The calculation began from the structure of COD 2107353 (Krogh-Moe, Acta Crystallographica Section B, 1972)."], "notes_on_the_results": {"notes": ["Relaxed NaB₃O₅: space group P2_1/c, 108 atoms in the primitive cell, 11.61 Å³ per atom, 2.15 g/cm³", "Neighbours: Na1 has 7 O at 2.37 to 2.97 Å. Na2 has 6 O at 2.28 to 2.87 Å [1 more O at 3.15 Å]. Na3 has 6 O at 2.39 to 2.92 Å [1 more O at 3.09 Å]. B1, B2, B5, B6, B8 and B9 have 3 O at 1.35 to 1.42 Å. B3, B4 and B7 have 4 O at 1.45 to 1.53 Å. O1, O2, O3, O4, O7, O8, O11, O12 and O15 have 2 B at 1.36 to 1.50 Å (119 to 133° apart) and 1 Na at 2.28 to 2.53 Å. O5 has 2 B at 1.37 and 1.50 Å (121° apart) and 2 Na at 2.55 and 2.87 Å. O6 and O10 have 2 B at 1.35 to 1.45 Å (121 to 142° apart) and 1 Na at 2.69 to 2.97 Å. O9 has 2 B at 1.36 and 1.48 Å (139° apart) and 2 Na at 2.67 and 2.92 Å. O13 and O14 have 2 B at 1.37 to 1.53 Å (117 to 122° apart) and 2 Na at 2.46 to 2.60 Å. The shortest Na–B distance is 2.84 Å and Na–Na 3.48 Å.", "Formation energy: −2.388 eV per atom, from bcc Na (space group Im-3m), α-rhombohedral B (space group R-3m) and O₂ molecules.", "Magnetism: no moments survive from a start with parallel spins.", "Band gap (PBE): 5.26 eV, direct, at Γ."]}, "run_times": {"this_calculation": ["The learned potential PET-MAD, first guess at the structure, which DFT may not use (108 atoms): 37 s on 4 vCPUs (Intel Xeon).", "VASP, PBE single point, 2 runs (108 atoms): 12 min (4 k-points, spin-polarised, light settings) and 25 min (16 k-points) on 32 vCPUs (AMD EPYC).", "The learned potential PET-OMat, finite-difference Hessian to precondition DFT's relaxation (108 atoms): 42 s on 4 vCPUs (Intel Xeon).", "VASP, PBE relaxation (108 atoms, 4 k-points, 7 steps): 57 min on 32 vCPUs (AMD EPYC).", "VASP, PBE single point with band energies (108 atoms, 12 k-points, bands at 62 k-points): 1.8 h on 32 vCPUs (Intel Xeon).", "Together these used 106 vCPU-hours."]}}